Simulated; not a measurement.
{"formula": "In", "space_group": "R-3m", "property": "Bader charges", "method": {"name": "r²SCAN, with Bader's analysis of the density", "program": "our DFT code", "known_error": "In our tests on over 100 crystals, our DFT code's and VASP's mean charges of an element differed by 0.01 e in the median, and by about 0.3 e at most, in perchlorates, where our DFT code's match a calculation with all the electrons."}, "notes": ["A Bader charge is not an oxidation state: in a salt it's usually smaller, and in an alloy it also counts how the atoms share the space.", "Our own script averages the atoms' charges, and gives any maximum of the density on a bond between two like atoms of a non-metal or metalloid to those atoms.", "Electrons between the atoms, as in an electride, count as an atom's unless the density has a maximum there."], "caution": "The crystal's structure or ground state is in some doubt; see the notes after the results.", "structure": {"cell": {"a": 3.329, "c": 24.692}, "sites": [["In", "3a", 0, 0, 0], ["In", "6c", 0, 0, 0.222]], "relaxed_in": "r²SCAN", "starting_structure": "a calculated one from the Alexandria database"}, "values": {"mean_charges_e": {"In": 0.0}, "mean_basin_volumes_Å3": {"In": 26.3}}, "ground_state": {"method": "r²SCAN", "program": "our DFT code", "energy_above_hull_meV_per_atom": 9, "magnetic_order": "none"}, "notes_on_the_results": {"notes": ["The remaining notes are on the crystal's structure and ground state.", "Another structure of this formula, a measured one (COD 2100456) in space group I4/mmm, lies 9 meV per atom below the crystal."]}, "run_times": {"this_property": ["Our DFT code, r²SCAN single point with Bader charges (3 atoms, 3,200 k-points): 13 s on 4 vCPUs (AMD EPYC)."]}}